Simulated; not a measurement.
{"formula": "La2Pt4In3Si", "space_group": "P-4m2", "property": "electric field gradients and quadrupole couplings", "method": {"name": "r²SCAN", "program": "dft", "known_error": "These runs use's own PAW data, which differ from the ground state's."}, "notes": ["The gradients are for atoms at rest. Vzz is the tensor's principal value of largest size. A coupling is the size of eQVzz/h, for the isotope's tabulated quadrupole moment Q (Stone, IAEA, INDC(NDS)-0833, 2021). A site's number counts its element's sites in the structure's order.", "Spin–orbit coupling is left out, which can move the gradients at and beside Pt and In. In our tests it moved some heavy elements' by next to nothing, and Bi's in Bi₂Se₃ by over half."], "caution": "Some of these results are doubtful; see the notes after them.", "values": {"sites": {"La": {"Vzz_1e21_V_per_m2": 1.07, "asymmetry": 0.32, "isotope": "139La", "quadrupole_coupling_size_MHz": 5.31, "highest_NQR_line_MHz": 1.13}, "Pt1": {"Vzz_1e21_V_per_m2": 6.72, "asymmetry": 0.0, "Vzz_axis": "along c"}, "Pt2": {"Vzz_1e21_V_per_m2": 6.48, "asymmetry": 0.0, "Vzz_axis": "along c"}, "Pt3": {"Vzz_1e21_V_per_m2": 8.9, "asymmetry": 0.69, "Vzz_axis": "at right angles to c"}, "In1": {"Vzz_1e21_V_per_m2": -2.36, "asymmetry": 0.0, "isotope": "115In", "quadrupole_coupling_size_MHz": 44.1, "highest_NQR_line_MHz": 7.35}, "In2": {"Vzz_1e21_V_per_m2": -4.21, "asymmetry": 0.12, "isotope": "115In", "quadrupole_coupling_size_MHz": 78.6, "highest_NQR_line_MHz": 13.1}, "Si": {"Vzz_1e21_V_per_m2": -1.24, "asymmetry": 0.0}}}, "structure": {"cell": {"a": 4.606, "c": 10.298}, "sites": [["La", "2g", 0, 0.5, 0.2503], ["Pt", "1a", 0, 0, 0], ["Pt", "1b", 0.5, 0.5, 0], ["Pt", "2g", 0, 0.5, 0.6141], ["In", "1c", 0.5, 0.5, 0.5], ["In", "2g", 0, 0.5, 0.8692], ["Si", "1d", 0, 0, 0.5]], "relaxed_in": "r²SCAN", "starting_structure": "a guess, made by putting other elements into a known structure and scaling its cell"}, "ground_state": {"method": "r²SCAN", "program": "dft", "energy_above_hull_meV_per_atom": 141, "magnetic_order": "none"}, "notes_on_the_results": {"notes": ["At Pt1, a coarser mesh of k-points changes the gradient by 10%.", "At Pt2, a coarser mesh of k-points changes the gradient by 10%.", "By Löwdin's projections in the DFT code, Pt1's d orbitals hold 9.12 electrons, and dxy + dx²−y² − (dxz + dyz)/2 − dz² is −0.02, with z along the axis of Vzz; Pt2's d orbitals hold 9.11 electrons, and dxy + dx²−y² − (dxz + dyz)/2 − dz² is 0.00, with z along the axis of Vzz; Pt3's d orbitals hold 9.03 electrons, and dxy + dx²−y² − (dxz + dyz)/2 − dz² is 0.00, with z along the axis of Vzz. These counts move charge from anions to cations, so they compare only between sites with like neighbours, and to about 0.03 electron. A positive imbalance makes Vzz more positive, but uneven p orbitals, which aren't counted, often outweigh it.", "The gradient at Pt1, Pt2 and Pt3 is what is left of large parts that cancel.", "At La, In1, In2 and Si, a coarser mesh of k-points may change the gradient by up to a quarter, or by 0.04 × 10²¹ V/m² where it is small.", "We haven't compared a gradient at Pt1, Pt2 and Pt3 with measurement, so the known error doesn't cover it."]}, "run_times": {"this_property": ["r²SCAN single point with electric field gradients (10 atoms, 1,800 k-points): 2.9 min on 4 vCPUs (Intel Xeon).", "r²SCAN single point with electric field gradients on a coarser k-mesh as a check (10 atoms, 968 k-points): 2.3 min on 4 vCPUs (Intel Xeon).", "r²SCAN single point (10 atoms, 384 k-points): 40 s on 4 vCPUs (AMD EPYC).", "Together these used 24 vCPU-minutes."]}}